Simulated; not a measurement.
{"material": "amorphous SiO₂/largely crystalline HfO₂ with an oxide layer of 50% Nb and 50% Tm", "family": "dipole layers between amorphous silica and largely crystalline hafnia", "design": {"dopant": "Tm", "codopant": "Nb", "share": 50}, "added_cations_1e14_per_cm2": {"Nb": 3.63, "Tm": 3.63}, "method": "Learned potentials made this structure. NEP89 quenched the two films, and PET-MAD relaxed them, and then, with every mass set to 25 u, melted the middle of the stack at 5000 K, held it at 3200 K for 4.5 ps, cooled it to 1400 K in 9 ps and then to 100 K, and relaxed it. r²SCAN in our DFT code at 500 eV (PAW, Γ point, dipole correction) then relaxed it for up to 12 steps, towards 0.12 eV/Å. Atoms tagged 0 stayed where the potentials put them, and those tagged 2 moved as one body. The undoped stacks' and crystalline oxides' values were calculated beforehand in our DFT code, with the same PAW files. A threshold shift is the vacuum step of a blank, which is the same stack with a layer of HfO₂, less this stack's. The learned potential is poor for open 4f shells, so it melted Lu in place of Tm, and only the DFT relaxation tells the two apart. There Tm is trivalent, with its 4f electrons held in the core, so their levels are left out of the gap.", "check_against_measurements": "This method missed its check: for six elements, differences between mean shifts were 0.32 V off, where 0.25 was allowed and predicting no change gives 0.44. That supports a large change's direction, and not its size. The other quantities are unchecked. No measured shift was compared for Nb. No measured shift was compared for Tm.", "limits": "There is no silicon channel, gate metal or fixed charge, and the layer was put at the interface by hand. The potentials have no explicit long-range electrostatics. PET-MAD's energies favour large dipoles more than r²SCAN's do, so it probably exaggerates differences between layers. The slab's free faces can set its gap. The melt's height is fixed by an assumed volume for each oxide, which the added thickness mostly repeats.", "note": "This is one small glass. Its step scatters from glass to glass by 0.6 to 1.2 V, depending on the layer, so only the mean of many is a prediction. A state's shares are as our DFT code divides it among the atoms, and another division would give other shares.", "caution": "Some of these results are doubtful; see the notes after them.", "zero_of_the_shifts": "The blank only adds HfO₂ to HfO₂, which should shift nothing, yet its vacuum step lies 0.26 ± 0.05 V from that of the stack with no layer, for an unknown cause. So the zero of these shifts is unsure by about that much, and those from the blank were mostly more negative than the measured ones. This layer's mean shift is negative from the blank and positive from the stack with no layer, so the calculation doesn't show which way it moves a threshold.", "threshold_shift_of_all_cells_V": {"mean": -0.153, "standard_error": 0.073, "cells": 128, "mean_from_the_stack_with_no_layer": 0.112}, "r2SCAN": {"vacuum_step_hafnia_less_silica_eV": -0.957, "slab_gap_eV": 2.989, "highest_filled_state_shares": {"O": 0.96, "Si": 0.0, "Hf": 0.04, "Nb": 0.0, "Tm": 0.0}, "lowest_empty_state_shares": {"O": 0.33, "Si": 0.0, "Hf": 0.06, "Nb": 0.61, "Tm": 0.0}, "threshold_shift_V": -0.019, "largest_force_left_eV_per_angstrom": 0.073, "dopants": {"Nb": {"effective_coordination_number": 5.15, "oxygen_bond_angstrom": 1.958, "share_of_its_oxygens_on_Si": 0.05, "share_of_its_oxygens_on_Hf": 0.91}, "Tm": {"effective_coordination_number": 5.33, "oxygen_bond_angstrom": 2.213, "share_of_its_oxygens_on_Si": 0.32, "share_of_its_oxygens_on_Hf": 0.77}}, "Si_O_Si_bridges": 43, "oxygens_on_one_Si": 10, "O_O_bonds": 0}, "structure_from_the_learned_potentials": {"cell_angstrom": [10.5, 10.5, 30.0], "elements": "O O O O O O Si O Si Si Si O O O O O Si Si Si O O O O O O Si Si Si O O O Si O O O O Si O O O O Si O O O O Si Si O O Si Si O O Si O O O O O Si Si Si Si O O O Si O O O Si O O Hf O O Hf O Hf O O O Hf O Hf O O O O Hf O Hf Hf Hf Hf O O O O O O Hf O O O Hf O Hf O O O O Hf O O Hf Hf O O O Hf O O Hf O Hf O O O Hf Hf O O O Hf Hf O O O O Hf O O O O O Nb O Nb O O O Tm O O O O Nb Tm O O O Tm Nb O Tm O", "tags": "101110011011010001010010011000100001011110010000100011110011111001010101211122122221221112212111211211222111121122221212211221122111221221112221111111111111111111111111", "positions_angstrom": [[7.73, 1.967, 10.638], [5.072, 6.774, 6.747], [6.64, 5.277, 9.444], [6.989, 7.318, 13.679], [1.122, 8.622, 12.208], [7.881, 7.636, 6.409], [1.552, 8.604, 6.752], [5.707, 9.112, 10.445], [4.996, 5.411, 9.709], [4.148, 9.952, 6.584], [6.882, 1.811, 12.071], [5.069, 6.691, 10.721], [2.979, 3.093, 6.654], [6.078, 3.145, 12.285], [3.766, 5.393, 8.476], [9.77, 1.144, 8.841], [4.413, 2.364, 6.885], [4.54, 8.161, 11.037], [8.202, 1.289, 9.245], [4.45, 4.273, 10.692], [1.189, 4.68, 8.236], [5.832, 3.13, 6.577], [0.738, 0.931, 12.397], [2.469, 7.542, 7.616], [9.342, 5.638, 5.688], [1.761, 7.361, 11.385], [4.258, 0.103, 12.18], [9.357, 4.074, 6.135], [6.7, 7.83, 8.601], [0.802, 9.751, 7.615], [1.019, 6.524, 10.234], [0.252, 5.694, 9.097], [4.373, 0.968, 6.037], [9.897, 6.681, 8.096], [2.63, 5.498, 6.153], [8.044, 7.521, 10.545], [3.447, 0.871, 9.038], [1.004, 0.532, 15.043], [0.414, 9.906, 10.218], [5.346, 5.349, 13.16], [0.882, 5.397, 15.213], [7.42, 2.819, 6.857], [1.883, 1.278, 8.855], [3.457, 3.478, 12.9], [0.444, 3.66, 6.047], [4.423, 2.023, 8.474], [1.805, 4.212, 6.779], [0.62, 0.262, 8.855], [5.794, 0.625, 12.178], [3.784, 10.035, 8.177], [9.432, 7.019, 6.556], [6.34, 7.835, 7.023], [3.0, 7.978, 10.549], [9.386, 5.165, 9.924], [7.173, 8.727, 9.842], [1.913, 6.352, 12.694], [8.34, 2.939, 5.449], [7.462, 1.465, 7.79], [1.486, 7.749, 15.024], [3.65, 0.55, 10.675], [4.772, 4.086, 12.29], [7.947, 5.843, 10.377], [0.966, 6.558, 14.011], [3.541, 6.37, 7.202], [8.438, 3.956, 7.533], [7.888, 10.14, 9.565], [2.795, 9.296, 5.879], [6.932, 5.763, 13.296], [5.598, 9.187, 6.459], [9.438, 9.816, 12.768], [0.24, 7.899, 6.012], [0.29, 9.972, 11.831], [7.751, 3.095, 22.533], [2.134, 3.083, 18.858], [0.469, 6.765, 16.846], [1.918, 6.374, 18.251], [7.75, 10.096, 22.533], [3.912, 1.342, 23.03], [1.446, 1.027, 20.093], [1.247, 6.59, 24.125], [7.795, 1.344, 24.49], [10.279, 6.592, 22.731], [10.278, 3.092, 22.733], [5.747, 2.994, 20.622], [2.542, 4.841, 24.501], [1.247, 3.09, 24.126], [1.603, 8.571, 20.059], [9.26, 10.009, 18.858], [6.737, 1.299, 20.311], [7.794, 4.843, 24.488], [6.502, 3.09, 24.12], [9.532, 1.337, 20.854], [9.164, 4.842, 23.018], [0.627, 3.025, 20.332], [9.466, 4.248, 15.085], [3.272, 1.362, 19.237], [0.101, 1.341, 24.546], [9.61, 8.336, 20.989], [5.804, 10.485, 15.507], [5.355, 1.34, 24.551], [1.69, 8.864, 17.285], [7.15, 0.954, 17.461], [1.248, 10.09, 24.126], [0.1, 4.842, 24.547], [2.501, 6.594, 22.544], [4.399, 4.654, 20.858], [8.747, 4.893, 18.881], [9.775, 6.922, 18.753], [3.26, 4.838, 19.256], [10.277, 10.091, 22.734], [9.894, 6.734, 13.734], [4.191, 1.621, 20.916], [5.025, 10.091, 22.738], [6.501, 6.59, 24.119], [2.542, 1.344, 24.502], [5.354, 8.34, 24.551], [5.569, 9.939, 17.486], [9.165, 1.341, 23.018], [5.901, 2.779, 15.594], [2.5, 3.096, 22.542], [7.752, 6.595, 22.533], [5.506, 6.761, 17.572], [9.574, 4.88, 20.727], [2.542, 8.343, 24.5], [3.914, 8.341, 23.028], [8.813, 2.441, 15.709], [8.234, 1.523, 19.156], [5.354, 4.841, 24.551], [7.794, 8.342, 24.487], [7.277, 3.581, 19.291], [0.024, 10.018, 20.474], [9.854, 1.084, 14.011], [0.1, 8.34, 24.548], [5.026, 3.091, 22.738], [7.289, 6.391, 18.494], [6.502, 10.09, 24.12], [9.165, 8.341, 23.017], [6.864, 8.187, 16.717], [8.544, 10.384, 15.171], [4.233, 6.882, 19.124], [5.026, 6.59, 22.736], [3.912, 4.84, 23.029], [2.5, 10.097, 22.544], [9.764, 3.004, 18.866], [1.636, 4.839, 20.478], [4.289, 8.96, 12.436], [9.395, 8.049, 16.504], [2.832, 8.29, 18.618], [4.56, 5.016, 17.203], [8.292, 8.242, 18.144], [3.903, 9.835, 19.041], [3.374, 0.491, 13.501], [4.188, 1.12, 17.324], [2.467, 9.614, 15.234], [2.995, 2.985, 15.723], [6.764, 9.089, 18.922], [4.596, 3.08, 18.834], [7.831, 1.632, 13.389], [7.219, 1.208, 15.481], [0.495, 6.669, 20.626], [7.747, 4.896, 14.436], [4.28, 8.347, 16.952], [0.061, 3.03, 13.889], [8.624, 8.333, 14.31], [4.474, 3.04, 16.693], [9.62, 5.101, 16.988], [2.146, 2.272, 13.796], [7.676, 5.377, 11.894]]}, "structure_after_r2SCAN": {"cell_angstrom": [10.5, 10.5, 30.0], "elements": "O O O O O O Si O Si Si Si O O O O O Si Si Si O O O O O O Si Si Si O O O Si O O O O Si O O O O Si O O O O Si Si O O Si Si O O Si O O O O O Si Si Si Si O O O Si O O O Si O O Hf O O Hf O Hf O O O Hf O Hf O O O O Hf O Hf Hf Hf Hf O O O O O O Hf O O O Hf O Hf O O O O Hf O O Hf Hf O O O Hf O O Hf O Hf O O O Hf Hf O O O Hf Hf O O O O Hf O O O O O Nb O Nb O O O Tm O O O O Nb Tm O O O Tm Nb O Tm O", "tags": "101110011011010001010010011000100001011110010000100011110011111001010101211122122221221112212111211211222111121122221212211221122111221221112221111111111111111111111111", "positions_angstrom": [[7.69, 2.065, 10.556], [5.072, 6.774, 6.747], [6.703, 5.366, 9.256], [7.005, 7.286, 13.387], [1.321, 8.68, 12.149], [7.881, 7.636, 6.409], [1.552, 8.604, 6.752], [5.758, 9.017, 10.459], [5.078, 5.383, 9.616], [4.148, 9.952, 6.584], [6.921, 1.772, 11.991], [5.038, 6.578, 10.734], [2.979, 3.093, 6.654], [5.892, 2.89, 12.416], [3.766, 5.393, 8.476], [9.77, 1.144, 8.841], [4.413, 2.364, 6.885], [4.584, 8.083, 11.019], [8.202, 1.289, 9.245], [4.786, 4.102, 10.51], [1.189, 4.68, 8.236], [5.832, 3.13, 6.577], [0.885, 0.927, 12.257], [2.469, 7.542, 7.616], [9.342, 5.638, 5.688], [1.847, 7.419, 11.24], [4.428, 0.063, 12.084], [9.357, 4.074, 6.135], [6.7, 7.83, 8.601], [0.802, 9.751, 7.615], [1.008, 6.639, 10.132], [0.252, 5.694, 9.097], [4.373, 0.968, 6.037], [9.897, 6.681, 8.096], [2.63, 5.498, 6.153], [8.117, 7.482, 10.489], [3.447, 0.871, 9.038], [1.24, 0.546, 14.877], [0.427, 9.838, 10.161], [5.389, 5.243, 13.076], [1.034, 5.363, 14.924], [7.42, 2.819, 6.857], [1.883, 1.278, 8.855], [3.314, 3.682, 12.524], [0.444, 3.66, 6.047], [4.423, 2.023, 8.474], [1.805, 4.212, 6.779], [0.62, 0.262, 8.855], [6.014, 0.435, 12.055], [3.784, 10.035, 8.177], [9.432, 7.019, 6.556], [6.34, 7.835, 7.023], [3.089, 8.017, 10.398], [9.43, 5.118, 9.907], [7.224, 8.701, 9.838], [2.033, 6.35, 12.47], [8.34, 2.939, 5.449], [7.462, 1.465, 7.79], [1.678, 7.704, 14.788], [3.753, 0.544, 10.639], [4.794, 4.038, 12.146], [7.979, 5.818, 10.268], [1.082, 6.557, 13.775], [3.541, 6.37, 7.202], [8.438, 3.956, 7.533], [7.891, 10.15, 9.606], [2.795, 9.296, 5.879], [6.962, 5.713, 13.133], [5.598, 9.187, 6.459], [9.572, 9.808, 12.702], [0.24, 7.899, 6.012], [0.4, 9.967, 11.766], [7.829, 3.224, 22.079], [2.268, 3.245, 18.441], [0.629, 6.805, 16.525], [2.074, 6.504, 17.92], [7.828, 10.225, 22.08], [3.99, 1.47, 22.576], [1.545, 1.159, 19.637], [1.325, 6.719, 23.671], [7.873, 1.472, 24.036], [10.357, 6.721, 22.278], [10.356, 3.221, 22.28], [5.868, 3.11, 20.221], [2.62, 4.97, 24.048], [1.325, 3.219, 23.672], [1.74, 8.719, 19.677], [9.308, 10.082, 18.457], [6.839, 1.411, 19.899], [7.872, 4.972, 24.034], [6.58, 3.219, 23.666], [9.632, 1.446, 20.422], [9.242, 4.97, 22.564], [0.778, 3.164, 19.918], [9.61, 4.272, 14.823], [3.367, 1.519, 18.796], [0.179, 1.47, 24.092], [9.727, 8.459, 20.541], [5.952, 10.584, 15.156], [5.433, 1.469, 24.097], [1.839, 8.982, 16.927], [7.239, 1.014, 17.164], [1.326, 10.219, 23.672], [0.178, 4.971, 24.094], [2.579, 6.723, 22.09], [4.549, 4.807, 20.441], [8.885, 5.004, 18.517], [9.941, 7.006, 18.389], [3.413, 4.994, 18.851], [10.355, 10.22, 22.281], [10.002, 6.798, 13.568], [4.287, 1.755, 20.473], [5.103, 10.22, 22.284], [6.579, 6.719, 23.665], [2.62, 1.473, 24.049], [5.432, 8.469, 24.097], [5.649, 10.131, 17.136], [9.243, 1.47, 22.564], [6.16, 2.91, 15.346], [2.578, 3.224, 22.089], [7.83, 6.724, 22.079], [5.717, 6.994, 17.225], [9.718, 5.0, 20.341], [2.62, 8.472, 24.046], [3.992, 8.47, 22.575], [9.008, 2.468, 15.525], [8.348, 1.697, 18.763], [5.432, 4.97, 24.097], [7.872, 8.471, 24.034], [7.411, 3.685, 18.903], [0.132, 10.144, 20.06], [10.063, 1.074, 13.954], [0.178, 8.469, 24.094], [5.104, 3.22, 22.284], [7.47, 6.476, 18.096], [6.58, 10.219, 23.666], [9.243, 8.47, 22.564], [7.151, 8.257, 16.217], [8.686, 10.436, 15.031], [4.373, 7.061, 18.748], [5.104, 6.719, 22.283], [3.99, 4.969, 22.576], [2.578, 10.226, 22.09], [9.911, 3.137, 18.466], [1.792, 4.955, 20.08], [4.303, 8.918, 12.409], [9.613, 8.125, 16.194], [2.979, 8.437, 18.252], [4.787, 5.218, 16.855], [8.466, 8.334, 17.767], [4.028, 9.998, 18.654], [3.6, 0.591, 13.37], [4.336, 1.295, 16.933], [2.725, 9.562, 14.903], [3.218, 3.207, 15.371], [6.718, 8.939, 18.43], [4.734, 3.235, 18.432], [7.992, 1.671, 13.208], [7.359, 1.298, 15.176], [0.675, 6.792, 20.236], [7.853, 4.928, 14.263], [4.423, 8.524, 16.522], [0.198, 3.021, 13.68], [8.587, 8.348, 14.186], [4.686, 3.258, 16.355], [9.769, 5.176, 16.66], [2.279, 2.327, 13.573], [7.617, 5.229, 11.718]]}, "notes_on_the_results": {"known_limit": "Where our DFT code holds a lanthanide's 4f shell in the core, it uses pslibrary's PAW files with an added f projector. That projector was set by agreement with VASP, so a repeat in VASP isn't wholly independent. "}, "run_times": ["melt and quench of 2 cells with the learned potential PET-MAD, 64 runs (168 atoms): 2,195 to 6,364 s each on 4 vCPUs (AMD EPYC, Intel Xeon).", "r²SCAN relaxation in our DFT code, 128 runs (168 atoms): 156 to 834 s each on 16 vCPUs (AMD EPYC, Intel Xeon).", "HSE06 single point in our DFT code, 4 runs (168 atoms): 662 to 961 s each on 16 vCPUs (AMD EPYC)."]}